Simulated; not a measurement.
{"formula": "MgGaAlS4", "space_group": "I-4", "property": "second-order optical susceptibility", "method": {"name": "r²SCAN perturbation theory to third order, for the electrons at low frequency with the ions held", "program": "The DFT code, with our own scripts for the figures over directions", "known_error": "In our tests on 17 crystals with gaps over 1.5 eV in r²SCAN, a main entry was typically 15% from the one measured with infrared light and at worst 3 times it, in NaNO₂, and small entries were far rougher."}, "notes": ["The response has local fields but no excitons, and keeps r²SCAN's own gap, which is about 3.7 eV on its k-mesh, though a mesh can miss the band edges.", "d is half of χ⁽²⁾, in Voigt's notation with x, y and z along a, b and c. Symmetry, and Kleinman's at low frequency, gives the entries that aren't listed, and all change sign in the inverted crystal.", "A powder's d is Kurtz and Perry's root mean square over orientations, which ignores phase matching. The largest d is a size, without its sign.", "Miller's ratio is the powder's d over the cube of the mean linear susceptibility.", "The remaining notes are on the crystal's structure and ground state.", "The gap in r²SCAN is typically 20 to 30% too narrow, by our tests."], "structure": {"cell": {"a": 5.52, "c": 10.179}, "sites": [["Mg", "2a", 0, 0, 0], ["Ga", "2b", 0, 0, 0.5], ["Al", "2c", 0, 0.5, 0.25], ["S", "8g", 0.2314, 0.242, 0.3676]], "relaxed_in": "r²SCAN", "starting_structure": "a calculated one, made by putting other elements into a structure from the Materials Project or the Crystallography Open Database and relaxing it with the learned potential PET-OMat"}, "values": {"powder_d_pm_per_V": 6.66, "largest_d_with_pump_and_harmonic_polarised_alike_pm_per_V": 9.09, "light_polarised_for_that_d": "at θ = 55° from z and φ = −45° from x", "d_pm_per_V": {"d14": -7.87, "d31": 0.11}, "refractive_indices_for_light_polarised": {"across c": 2.113, "along c": 2.149}, "miller_ratio_pm_per_V": 0.153}, "ground_state": {"method": "r²SCAN", "program": "dft", "energy_above_hull_meV_per_atom": 8, "magnetic_order": "none"}, "run_times": {"this_property": ["r²SCAN DFPT Raman tensors and χ⁽²⁾ with their ground state (7 atoms, 3×3×3 k-mesh, 6×6×6 k-mesh for the density and further k-points of its own for the field's response): 56 s on 16 vCPUs (AMD EPYC)."]}}